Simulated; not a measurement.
{"material": "amorphous SiO₂/largely crystalline HfO₂ with an oxide layer of 75% Th and 25% Mg", "family": "dipole layers between amorphous silica and largely crystalline hafnia", "design": {"dopant": "Th", "codopant": "Mg", "share": 25}, "added_cations_1e14_per_cm2": {"Mg": 1.81, "Th": 5.44}, "method": "Learned potentials made this structure. NEP89 quenched the two films, and PET-MAD relaxed them, and then, with every mass set to 25 u, melted the middle of the stack at 5000 K, held it at 3200 K for 4.5 ps, cooled it to 1400 K in 9 ps and then to 100 K, and relaxed it. r²SCAN at 500 eV (PAW, Γ point, dipole correction) then relaxed it for up to 12 steps, towards 0.12 eV/Å. Atoms tagged 0 stayed where the potentials put them, and those tagged 2 moved as one body. The undoped stacks' and crystalline oxides' values were calculated beforehand in the DFT code, with the same PAW files. A threshold shift is the vacuum step of a blank, which is the same stack with a layer of HfO₂, less this stack's.", "check_against_measurements": "This method missed its check: for six elements, differences between mean shifts were 0.32 V off, where 0.25 was allowed and predicting no change gives 0.44. That supports a large change's direction, and not its size. The other quantities are unchecked. No measured shift was compared for Th.", "limits": "There is no silicon channel, gate metal or fixed charge, and the layer was put at the interface by hand. The potentials have no explicit long-range electrostatics. PET-MAD's energies favour large dipoles more than r²SCAN's do, so it probably exaggerates differences between layers. The slab's free faces can set its gap. The melt's height is fixed by an assumed volume for each oxide, which the added thickness mostly repeats.", "note": "This is one small glass. Its step scatters from glass to glass by 0.6 to 1.2 V, depending on the layer, so only the mean of many is a prediction. A state's shares are as the DFT code divides it among the atoms, and another division would give other shares.", "zero_of_the_shifts": "The blank only adds HfO₂ to HfO₂, which should shift nothing, yet its vacuum step lies 0.26 ± 0.05 V from that of the stack with no layer, for an unknown cause. So the zero of these shifts is unsure by about that much, and those from the blank were mostly more negative than the measured ones.", "threshold_shift_of_all_cells_V": {"mean": -0.426, "standard_error": 0.066, "cells": 126, "mean_from_the_stack_with_no_layer": -0.151}, "r2SCAN": {"vacuum_step_hafnia_less_silica_eV": -0.822, "slab_gap_eV": 4.067, "highest_filled_state_shares": {"O": 0.95, "Si": 0.0, "Hf": 0.05, "Th": 0.0, "Mg": 0.0}, "lowest_empty_state_shares": {"O": 0.5, "Si": 0.02, "Hf": 0.2, "Th": 0.26, "Mg": 0.01}, "threshold_shift_V": -1.039, "largest_force_left_eV_per_angstrom": 0.068, "dopants": {"Mg": {"effective_coordination_number": 4.01, "oxygen_bond_angstrom": 1.995, "share_of_its_oxygens_on_Si": 0.22, "share_of_its_oxygens_on_Hf": 0.78}, "Th": {"effective_coordination_number": 5.63, "oxygen_bond_angstrom": 2.34, "share_of_its_oxygens_on_Si": 0.34, "share_of_its_oxygens_on_Hf": 0.79}}, "Si_O_Si_bridges": 40, "oxygens_on_one_Si": 16, "O_O_bonds": 0}, "structure_from_the_learned_potentials": {"cell_angstrom": [10.5, 10.5, 29.0], "elements": "O O O O Si O Si O O O O O Si O O Si Si Si O Si Si O O O Si O Si O O Si O O O Si O O O O O Si Si O O Si O O O O O Si Si O O O O O O Si Si O Si O O O Si Si O O Si O O Si O Hf Hf O O O O O O O O O O O O Hf O O Hf Hf O O O Hf Hf O O Hf O Hf Hf O Hf Hf Hf Hf O O Hf O Hf O O O O O O O O O O Hf O O O O Hf Hf Hf Hf O O O O Hf O Hf O O Hf O O Th Th O O Th Th O O O O O Th O O O Th Mg O Mg O O O", "tags": "0100111100100001010001101111000100100000111011001000101111110001101011012121122222111221122212221112111211211122221211112111212221121222222121111111111111111111111111", "positions_angstrom": [[7.958, 3.794, 7.512], [6.195, 8.501, 9.86], [5.118, 6.359, 5.212], [9.864, 5.05, 5.961], [2.913, 9.668, 9.416], [0.938, 2.85, 9.758], [4.485, 3.73, 10.305], [8.364, 6.606, 14.399], [9.252, 0.925, 7.663], [0.346, 1.408, 5.53], [0.426, 7.329, 14.894], [6.62, 9.999, 7.526], [1.799, 3.466, 8.474], [5.679, 4.941, 7.301], [5.818, 0.955, 5.353], [1.491, 7.865, 11.186], [1.825, 1.175, 6.208], [7.184, 7.873, 10.959], [1.164, 7.209, 6.419], [4.845, 2.131, 5.903], [5.746, 4.946, 5.668], [5.968, 3.671, 9.561], [6.542, 1.154, 12.245], [1.703, 10.051, 6.213], [1.084, 1.356, 10.44], [6.407, 6.912, 11.967], [7.829, 5.064, 14.262], [5.224, 3.471, 17.566], [5.318, 7.782, 7.541], [0.31, 5.913, 6.993], [3.46, 8.271, 5.867], [2.576, 5.056, 17.789], [8.858, 8.914, 8.692], [5.643, 9.071, 8.475], [2.832, 8.668, 10.695], [2.117, 8.838, 8.292], [7.311, 4.863, 5.203], [4.976, 3.59, 5.152], [1.847, 2.175, 7.496], [2.095, 8.552, 6.693], [9.505, 7.54, 9.258], [0.901, 8.728, 12.425], [7.816, 0.53, 9.918], [9.296, 1.217, 6.034], [8.444, 3.966, 13.24], [3.272, 3.868, 9.177], [4.357, 10.012, 8.793], [9.771, 6.56, 8.018], [8.369, 6.993, 10.288], [6.4, 3.652, 7.984], [5.002, 7.804, 5.941], [8.697, 2.614, 5.458], [0.365, 7.811, 10.039], [8.28, 0.032, 5.484], [10.355, 0.361, 9.968], [5.93, 2.494, 14.477], [4.667, 4.992, 11.392], [9.08, 0.035, 8.995], [7.682, 0.274, 11.512], [1.785, 6.366, 11.655], [6.719, 10.214, 5.888], [3.318, 1.574, 5.63], [5.481, 2.404, 7.414], [1.323, 1.33, 12.065], [9.376, 7.537, 15.331], [8.514, 4.124, 6.015], [2.377, 0.624, 9.794], [6.064, 8.851, 5.264], [1.616, 3.767, 18.005], [6.206, 5.127, 13.814], [1.253, 4.799, 7.725], [5.336, 5.882, 12.571], [6.139, 2.394, 22.025], [4.298, 9.322, 19.219], [7.603, 2.392, 23.417], [7.726, 3.689, 19.222], [0.145, 4.637, 17.787], [0.886, 5.894, 22.028], [0.886, 9.399, 22.024], [0.888, 2.397, 22.034], [8.861, 9.407, 21.827], [3.65, 7.648, 23.784], [4.766, 0.885, 19.953], [7.545, 1.197, 19.969], [0.524, 4.773, 15.159], [6.456, 4.14, 23.847], [3.613, 9.408, 21.828], [8.732, 0.423, 16.619], [7.496, 0.585, 15.01], [3.648, 4.146, 23.794], [5.026, 7.642, 22.318], [7.608, 5.891, 23.416], [9.408, 2.111, 17.632], [1.211, 7.647, 23.837], [8.864, 2.395, 21.835], [5.02, 0.644, 22.317], [9.896, 3.439, 16.076], [3.483, 3.905, 14.134], [1.465, 2.774, 16.688], [10.27, 0.647, 22.319], [6.369, 9.266, 19.161], [1.049, 6.389, 16.751], [0.539, 9.409, 18.857], [6.461, 7.642, 23.843], [6.038, 2.45, 19.126], [2.33, 0.889, 16.598], [7.608, 9.396, 23.414], [9.225, 2.407, 19.675], [8.793, 9.497, 18.119], [1.31, 7.767, 18.083], [2.358, 5.894, 23.414], [6.135, 9.394, 22.028], [2.357, 2.396, 23.422], [8.896, 4.146, 23.791], [7.009, 6.508, 18.674], [1.204, 0.644, 23.846], [3.955, 1.963, 15.793], [0.528, 10.476, 17.097], [6.874, 1.172, 17.413], [3.993, 10.321, 17.161], [8.895, 0.644, 23.792], [9.832, 7.934, 20.044], [5.097, 3.973, 20.145], [5.603, 0.559, 15.923], [6.453, 0.644, 23.843], [6.313, 9.036, 16.176], [3.646, 0.647, 23.79], [1.207, 4.148, 23.849], [10.273, 7.647, 22.315], [4.952, 3.901, 15.597], [8.049, 9.821, 19.984], [10.272, 4.144, 22.323], [4.638, 7.614, 20.228], [8.863, 5.897, 21.831], [8.9, 7.648, 23.784], [3.615, 5.892, 21.831], [2.357, 9.399, 23.412], [3.613, 2.399, 21.836], [5.02, 4.141, 22.322], [7.748, 9.164, 11.789], [6.137, 5.89, 22.032], [7.774, 2.063, 13.675], [2.317, 10.223, 19.325], [4.282, 7.835, 17.771], [4.559, 7.877, 15.521], [4.765, 5.783, 18.76], [4.191, 6.669, 13.398], [8.046, 4.259, 15.69], [8.959, 5.847, 19.337], [3.819, 1.582, 13.269], [9.366, 6.922, 16.866], [5.226, 5.808, 16.279], [4.668, 10.262, 14.257], [2.006, 0.507, 14.693], [8.954, 0.869, 12.395], [0.171, 10.337, 13.605], [9.188, 9.16, 15.256], [10.052, 0.472, 20.107], [1.854, 2.782, 19.199], [2.033, 5.612, 13.669], [7.15, 8.201, 17.685], [2.664, 6.643, 15.583], [2.861, 1.542, 20.187], [10.112, 4.108, 20.257], [9.66, 1.758, 14.966], [4.153, 2.504, 11.309]]}, "structure_after_r2SCAN": {"cell_angstrom": [10.5, 10.5, 29.0], "elements": "O O O O Si O Si O O O O O Si O O Si Si Si O Si Si O O O Si O Si O O Si O O O Si O O O O O Si Si O O Si O O O O O Si Si O O O O O O Si Si O Si O O O Si Si O O Si O O Si O Hf Hf O O O O O O O O O O O O Hf O O Hf Hf O O O Hf Hf O O Hf O Hf Hf O Hf Hf Hf Hf O O Hf O Hf O O O O O O O O O O Hf O O O O Hf Hf Hf Hf O O O O Hf O Hf O O Hf O O Th Th O O Th Th O O O O O Th O O O Th Mg O Mg O O O", "tags": "0100111100100001010001101111000100100000111011001000101111110001101011012121122222111221122212221112111211211122221211112111212221121222222121111111111111111111111111", "positions_angstrom": [[7.958, 3.794, 7.512], [6.193, 8.5, 9.848], [5.118, 6.359, 5.212], [9.864, 5.05, 5.961], [2.915, 9.664, 9.413], [0.94, 2.852, 9.762], [4.449, 3.719, 10.249], [8.028, 6.594, 14.176], [9.252, 0.925, 7.663], [0.346, 1.408, 5.53], [0.005, 7.458, 14.758], [6.62, 9.999, 7.526], [1.799, 3.466, 8.474], [5.679, 4.941, 7.301], [5.818, 0.955, 5.353], [1.493, 7.85, 11.137], [1.825, 1.175, 6.208], [7.154, 7.82, 10.938], [1.164, 7.209, 6.419], [4.845, 2.131, 5.903], [5.746, 4.946, 5.668], [5.962, 3.654, 9.556], [6.393, 1.031, 12.079], [1.703, 10.051, 6.213], [1.037, 1.341, 10.415], [6.281, 6.905, 11.904], [7.511, 5.042, 14.102], [4.895, 3.519, 17.398], [5.318, 7.782, 7.541], [0.31, 5.913, 6.993], [3.46, 8.271, 5.867], [2.225, 5.069, 17.455], [8.858, 8.914, 8.692], [5.643, 9.071, 8.475], [2.848, 8.655, 10.676], [2.117, 8.838, 8.292], [7.311, 4.863, 5.203], [4.976, 3.59, 5.152], [1.847, 2.175, 7.496], [2.095, 8.552, 6.693], [9.487, 7.541, 9.26], [1.005, 8.595, 12.488], [7.767, 0.491, 9.858], [9.296, 1.217, 6.034], [8.146, 3.94, 13.102], [3.279, 3.859, 9.092], [4.357, 10.012, 8.793], [9.771, 6.56, 8.018], [8.348, 6.947, 10.266], [6.4, 3.652, 7.984], [5.002, 7.804, 5.941], [8.697, 2.614, 5.458], [0.31, 7.945, 10.046], [8.28, 0.032, 5.484], [10.312, 0.364, 9.953], [5.589, 2.474, 14.316], [4.542, 5.046, 11.229], [9.054, 0.024, 8.978], [7.61, 0.204, 11.44], [1.714, 6.285, 11.39], [6.719, 10.214, 5.888], [3.318, 1.574, 5.63], [5.481, 2.404, 7.414], [1.22, 1.283, 12.038], [8.939, 7.567, 15.15], [8.514, 4.124, 6.015], [2.341, 0.607, 9.788], [6.064, 8.851, 5.264], [1.272, 3.783, 17.684], [5.896, 5.094, 13.672], [1.253, 4.799, 7.725], [5.121, 5.925, 12.442], [5.681, 2.379, 21.79], [3.935, 9.288, 18.942], [7.146, 2.377, 23.183], [7.309, 3.68, 19.06], [-0.198, 4.656, 17.542], [0.428, 5.88, 21.794], [0.428, 9.384, 21.79], [0.431, 2.382, 21.8], [8.404, 9.392, 21.593], [3.192, 7.633, 23.549], [4.35, 0.855, 19.74], [7.127, 1.143, 19.759], [0.143, 4.854, 14.92], [5.998, 4.125, 23.612], [3.155, 9.394, 21.594], [8.364, 0.477, 16.43], [7.13, 0.584, 14.844], [3.19, 4.131, 23.56], [4.568, 7.628, 22.084], [7.151, 5.876, 23.182], [9.037, 2.172, 17.426], [0.753, 7.632, 23.602], [8.406, 2.38, 21.601], [4.562, 0.63, 22.082], [9.566, 3.444, 15.833], [3.148, 3.902, 13.978], [1.075, 2.786, 16.378], [9.812, 0.632, 22.085], [5.971, 9.218, 18.844], [0.671, 6.418, 16.508], [0.079, 9.419, 18.594], [6.004, 7.627, 23.608], [5.633, 2.451, 18.959], [1.99, 0.881, 16.608], [7.151, 9.381, 23.179], [8.793, 2.373, 19.461], [8.427, 9.529, 17.9], [0.835, 7.739, 17.905], [1.9, 5.88, 23.179], [5.678, 9.379, 21.794], [1.899, 2.381, 23.188], [8.438, 4.131, 23.556], [6.623, 6.499, 18.478], [0.747, 0.629, 23.612], [3.606, 1.968, 15.716], [0.094, 10.479, 16.844], [6.5, 1.213, 17.236], [3.691, 10.253, 16.932], [8.438, 0.629, 23.558], [9.332, 7.946, 19.812], [4.652, 3.955, 19.938], [5.258, 0.574, 15.75], [5.995, 0.63, 23.608], [5.966, 8.999, 15.986], [3.189, 0.632, 23.556], [0.75, 4.133, 23.614], [9.816, 7.632, 22.081], [4.639, 3.918, 15.438], [7.607, 9.762, 19.745], [9.814, 4.129, 22.088], [4.248, 7.614, 20.0], [8.405, 5.882, 21.597], [8.443, 7.633, 23.55], [3.158, 5.877, 21.596], [1.9, 9.384, 23.178], [3.156, 2.384, 21.602], [4.563, 4.126, 22.088], [7.767, 9.097, 11.75], [5.679, 5.875, 21.797], [7.463, 2.023, 13.516], [1.906, 10.319, 18.859], [3.761, 7.786, 17.559], [4.162, 7.963, 15.33], [4.393, 5.783, 18.536], [3.94, 6.709, 13.21], [7.688, 4.28, 15.548], [8.555, 5.803, 19.126], [3.43, 1.597, 13.178], [8.853, 6.974, 16.677], [4.832, 5.838, 16.064], [4.324, 10.273, 14.089], [1.691, 0.415, 14.688], [8.828, 0.835, 12.351], [-0.061, 10.162, 13.604], [8.74, 9.181, 15.049], [9.655, 0.457, 19.881], [1.613, 2.74, 18.81], [1.759, 5.609, 13.462], [6.931, 8.12, 17.393], [2.259, 6.721, 15.316], [2.464, 1.526, 19.946], [9.734, 4.053, 20.008], [9.312, 1.738, 14.796], [4.059, 2.53, 11.259]]}, "run_times": ["melt and quench of 2 cells with the learned potential PET-MAD, 64 runs (166 atoms): 3,061 to 6,061 s each on 4 vCPUs (AMD EPYC, Intel Xeon).", "r²SCAN relaxation, 127 runs (166 atoms): 162 to 914 s each on 16 vCPUs (AMD EPYC, Intel Xeon).", "HSE06 single point, 4 runs (166 atoms): 492 to 948 s each on 16 vCPUs (AMD EPYC, Intel Xeon)."]}